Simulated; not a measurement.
{"formula": "MgPdRh2O6", "space_group": "Cmmm", "property": "electric field gradients and quadrupole couplings", "method": {"name": "r²SCAN", "program": "dft", "known_error": "In our tests on 74 crystals, none a known magnet or with a U, 83 quadrupole couplings lay typically 10% from the measured ones, but small ones can be far off, and in four salts with nearly degenerate d orbitals Fe's Mössbauer splittings were mostly 1.6 to 3 times too large."}, "notes": ["The gradients are for atoms at rest. Vzz is the tensor's principal value of largest size. A coupling is the size of eQVzz/h, for the isotope's tabulated quadrupole moment Q (Stone, IAEA, INDC(NDS)-0833, 2021). A site's number counts its element's sites in the structure's order.", "The gradients are those of the magnetic state, whose order, uneven filling of the orbitals or slight distortion can give a site a gradient or an asymmetry that the structure's symmetry forbids. Where it makes a site's atoms differ, the largest is given. An NQR line leaves out the hyperfine field of that order, which would split it.", "The remaining notes are on the crystal's structure and ground state.", "Without a U, r²SCAN can turn an insulating oxide or halide with moments into a metal.", "r²SCAN can give a metal moments that are too large, or that the real one lacks, and can choose the wrong order."], "caution": "Some of these results are doubtful; see the notes after them.", "values": {"sites": {"Mg": {"Vzz_1e21_V_per_m2": 2.41, "asymmetry": 0.2, "Vzz_axis": "along a", "isotope": "25Mg", "quadrupole_coupling_size_MHz": 11.6, "highest_NQR_line_MHz": 3.46}, "Pd": {"Vzz_1e21_V_per_m2": null}, "Rh": {"Vzz_1e21_V_per_m2": -7.56, "asymmetry": 0.47}, "O1": {"Vzz_1e21_V_per_m2": -7.44, "asymmetry": 0.89, "isotope": "17O", "quadrupole_coupling_size_MHz": 4.6, "highest_NQR_line_MHz": 1.24}, "O2": {"Vzz_1e21_V_per_m2": -7.67, "asymmetry": 0.11, "isotope": "17O", "quadrupole_coupling_size_MHz": 4.75, "highest_NQR_line_MHz": 1.42}}}, "structure": {"cell": {"a": 7.107, "b": 9.916, "c": 3.11}, "sites": [["Mg", "2a", 0, 0, 0], ["Pd", "2b", 0.5, 0, 0], ["Rh", "4f", 0.25, 0.25, 0.5], ["O", "4j", 0, 0.1523, 0.5], ["O", "8p", 0.2018, 0.3683, 0]], "relaxed_in": "r²SCAN", "starting_structure": "a calculated one from the Open Quantum Materials Database"}, "ground_state": {"method": "r²SCAN", "program": "dft", "energy_above_hull_meV_per_atom": 60, "magnetic_order": "ferromagnetic"}, "notes_on_the_results": {"notes": ["In 10²¹ V/m², Vzz comes out as −5.71 (asymmetry 0.86) at Pd. That isn't given as a value, since it's what is left of large parts that cancel, on which our codes have disagreed.", "At Rh, O1 and O2, a coarser mesh of k-points may change the gradient by up to a quarter, or by 0.04 × 10²¹ V/m² where it is small.", "Where the asymmetry is near 1, Vzz's sign and axis say little.", "The remaining notes are on the crystal's structure and ground state.", "The ground state leaves out spin–orbit coupling, which is strong on Rh, and can change or remove the moments, and with them the order and any gap."]}, "run_times": {"this_property": ["r²SCAN single point with electric field gradients, 2 runs (10 atoms, spin-polarised): 45 s (1,620 k-points) and 72 s (3,510 k-points) on 16 vCPUs (AMD EPYC)."]}}